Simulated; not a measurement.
{"formula": "K2ZrGe2O7", "space_group": "C2/c", "property": "point defect", "of": {"defect": "Ni on Zr's site"}, "method": {"name": "HSE06 supercell at one k-point, with the atoms held where r²SCAN left them after a search in PBEsol, and corrected for its size", "program": "VASP 6.6.1, with our DFT code for the band gap and the permittivities, and pydefect 0.10.1 for the correction", "known_error": "Twelve levels of V to Ni in five semiconductors, none an oxide or halide, lay 0.2 eV too near the valence band on average and up to 0.75."}, "notes": ["Charges from +2 to −4 were calculated, in a supercell of 72 atoms whose images lie 9.7 Å apart. There, at one mean-value k-point, away from Γ, VASP relaxed 33 defect structures with PBEsol, and then, with r²SCAN, the best at each charge that the defect held. A relaxation stops, often at its first step in the second functional, once it is predicted to gain under 4 meV more in the first or 8 meV in the second, and that gain is counted. One that runs out of steps may have up to 50 meV left. The size correction (after Kumagai and Oba) uses a static permittivity of 10.4 to 13.9 by axis.", "Where Ni has a partly filled d or f shell, its levels are less sure, since its structures and spins come from semilocal functionals, and a hybrid too can misplace such a shell.", "Only the nearest neighbours are listed, so longer bonds may be left out.", "The remaining notes are on the crystal's structure and ground state.", "The gap in r²SCAN is typically 20 to 30% too narrow, by our tests."], "caution": "Some of these results are doubtful; see the notes after them.", "structure": {"cell": {"a": 9.992, "b": 5.56, "c": 12.964, "beta": 105.21}, "sites": [["K", "8f", 0.1502, 0.2088, 0.6795], ["Zr", "4c", 0.25, 0.25, 0], ["Ge", "8f", 0.0363, 0.2811, 0.3781], ["O", "4e", 0, 0.1391, 0.25], ["O", "8f", 0.1221, 0.4488, 0.8716], ["O", "8f", 0.1268, 0.3404, 0.1022], ["O", "8f", 0.1319, 0.0599, 0.4587]], "relaxed_in": "r²SCAN", "starting_structure": "a measured one from the Crystallography Open Database"}, "values": {"host_band_gap_eV": 5.94, "stable_charges": null, "transition_levels": [{"charges": "+2/0", "above_valence_band_eV": null, "below_conduction_band_eV": null}, {"charges": "0/-1", "above_valence_band_eV": null, "below_conduction_band_eV": null}, {"charges": "-1/-2", "above_valence_band_eV": null, "below_conduction_band_eV": null}, {"charges": "-2/-4", "above_valence_band_eV": null, "below_conduction_band_eV": null}]}, "ground_state": {"method": "r²SCAN", "program": "our DFT code", "energy_above_hull_meV_per_atom": 0, "magnetic_order": "none"}, "notes_on_the_results": {"notes": ["VASP then ran HSE06 on seven of the defect's structures and on the perfect cell, with the atoms held. Those are the states that were stable in r²SCAN or might become so, with any other spin that lay lowest in PBEsol but that neither of the two could hold, and the hybrid hasn't tested any other charge. The valence-band top is the perfect cell's highest level, moved by r²SCAN's step from its k-point to the true top, and the gap of 5.9 eV is HSE06's by our DFT code.", "As the Fermi level rises through the gap, the defect's charge seems to go from +2 to 0, then −1, then −2, then −4. (+2/0) isn't settled, and came out 0.61 eV above the valence-band top and 5.33 eV below the conduction-band bottom. It takes more than one electron at once (negative U), and there the charge +1 lies 0.19 eV higher. (0/−1) isn't settled, and came out 1.64 eV above the valence-band top and 4.30 eV below the conduction-band bottom. (−1/−2) isn't settled, and came out 2.42 eV above the valence-band top and 3.52 eV below the conduction-band bottom. (−2/−4) isn't settled: at a charge of −3, a further hole may well be held like the one before it, but this method can't show by how much. Whatever that state's energy, the charges −2 and −4 cross 5.31 eV above the valence-band top and 0.63 eV below the conduction-band bottom. The charge of −2 may not be stable at all, since the state at a charge of −3 may lie lower.", "Counting from the valence-band top, the study from r²SCAN's energies, in the same gap, has (+2/+1) at 0.46 eV; (+1/0) at 0.83 eV; (0/−1) at 2.26 eV; (−1/−2) at 3.01 eV; (−2/−4) unsettled at 5.15 eV. Not all of that study's levels are settled.", "At a charge of −2, with two unpaired electrons and 89% of the atoms' spin on one Ni, it has 6 O at 2.08 to 2.10 Å, where Zr had 6 O at 2.08 to 2.12 Å. At a charge of −1, with one unpaired electron and 79% of the atoms' spin on one Ni, it has 6 O at 1.90 to 2.11 Å, where Zr had 6 O at 2.08 to 2.12 Å. At a charge of −4, with two unpaired electrons and 89% of the atoms' spin on one Ni, it has 6 O at 2.05 to 2.12 Å, where Zr had 6 O at 2.08 to 2.12 Å. At a charge of 0, it has 6 O at 1.90 to 1.95 Å, where Zr had 6 O at 2.08 to 2.12 Å. At a charge of +2, with four unpaired electrons and 72% of the atoms' spin on one Ni and two O, it has 6 O at 1.82 to 2.24 Å, where Zr had 6 O at 2.08 to 2.12 Å.", "At a charge of +1, HSE06 leaves a force of 2.3 eV/Å, net of any in the perfect cell, on an atom of a localised state that misses being stable by 0.19 eV, so that state might gain up to some tenths of an eV by relaxing.", "In r²SCAN another spin lay about as low at a charge of +2 and +1. The hybrid may not have been run with that spin, so such a charge may be more stable than it seems here.", "HSE06 often makes so wide a gap too narrow, by a few tenths of an eV or, in the widest, by over 2 eV, so levels may lie further from one edge or both than is given, and one just inside the true gap may be missed."]}, "run_times": {"this_property": ["Our DFT code, r²SCAN single point (24 atoms, 32 k-points): 12 s on 4 vCPUs (AMD EPYC).", "Our DFT code, HSE06 single point with band energies (24 atoms, 15 k-points, bands at 2 k-points): 73 s on 16 vCPUs (Intel Xeon).", "Our DFT code, r²SCAN single point with band energies (24 atoms, 54 k-points, bands at 4 k-points): 30 s on 4 vCPUs (Intel Xeon).", "Our DFT code, r²SCAN DFPT Γ-point phonons, permittivity and Born charges with their ground state (24 atoms, 32 k-points, further k-points of its own for the field's response): 41 s on 16 vCPUs (AMD EPYC).", "pydefect, finite-size charge corrections, 48 runs: 2 to 3 s each on 4 vCPUs, summing to 1.8 min.", "Its runs, timed or not, include those on the perfect crystal, and the semilocal search for the defect's structures."]}}